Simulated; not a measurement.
{"formula": "Y2IrSi3", "space_group": "Fmmm", "property": "orbital make-up of the electronic states", "method": {"name": "r²SCAN, with Löwdin's projections of the states", "program": "our DFT code", "known_error": "In our tests on 61 crystals, our DFT code and VASP agreed within 0.05 eV on a centre and 1 point on a share nine times in ten, but another choice of orbitals often changes a share by 10 to 60% of itself, and typically moves a centre by 0.1 eV, or by 0.3 for an early metal's d and 0.7 for a metal's p."}, "notes": ["Our DFT code projects the states on free atoms' orbitals, made orthogonal by Löwdin's method, and our own script averages over energy, so counts and shares are approximate.", "A shell's centre is the mean energy of the middle 80% of its filled states, over all its element's atoms, and its marks are the means around their 10% and 90% points. Its count includes its share of the bonds, so a formally empty shell has one too.", "Energies are from the Fermi level, and states are counted down to −12 eV, or −17 for Y 4d and Si 3p. A shell may have gaps between its marks, so its centre is a mean and needn't be a level. Weight in a distant band can pull a mark far out, and the centre too.", "Densities of states are of both spins, and are converged to about 5%, except beside narrow peaks and in dips. Those at the Fermi level are averaged over about 0.1 eV, so beside a steep edge they take in its tail.", "The rest of the states lies in shells that aren't named, such as most elements' outer s, or in no orbital, as between the atoms. Most metals' empty p shells aren't projected on, so their neighbours' counts and shares take in part of that weight.", "The d shell of Y is wide enough to take in part of the neighbours' states, so its weight in the filled states and at the Fermi level can be too high.", "These states are calculated without spin–orbit coupling, which would split Ir 5d."], "structure": {"cell": {"a": 8.156, "b": 8.124, "c": 14.045}, "sites": [["Y", "8f", 0.25, 0.25, 0.25], ["Y", "8g", 0.2477, 0, 0], ["Ir", "8i", 0, 0, 0.166], ["Si", "8i", 0, 0, 0.3323], ["Si", "16m", 0, 0.2503, 0.4161]], "relaxed_in": "r²SCAN", "starting_structure": "a calculated one from the Alexandria database"}, "values": {"filled_shells": {"Y 4d": {"electrons_per_atom": 2.0, "centre_eV": -2.67, "lower_mark_eV": -7.7, "upper_mark_eV": -0.5}, "Ir 5d": {"electrons_per_atom": 8.2, "centre_eV": -2.86, "lower_mark_eV": -4.9, "upper_mark_eV": -1.1}, "Si 3p": {"electrons_per_atom": 3.0, "centre_eV": -3.52, "lower_mark_eV": -7.3, "upper_mark_eV": -0.9}}, "states_at_the_fermi_level_per_eV_per_atom": 0.26, "mean_states_per_eV_per_atom_in_ranges_from_the_fermi_level": {"−1.5 to 0 eV": 0.58, "−0.3 to 0 eV": 0.3, "0 to 0.3 eV": 0.26, "0 to 1.5 eV": 0.3}, "shares_at_the_fermi_level_percent": {"Y 4d": 47, "Si 3p": 27, "Ir 5d": 15, "the rest": 11}, "states_at_the_fermi_level_per_eV_per_atom_of_its_element": {"Y 4d": 0.37, "Ir 5d": 0.24, "Si 3p": 0.14}}, "ground_state": {"method": "r²SCAN", "program": "our DFT code", "energy_above_hull_meV_per_atom": 0, "magnetic_order": "none"}, "notes_on_the_results": {"notes": ["Within 1.5 eV of the Fermi level the density of states, per eV and atom and averaged over about 0.1 eV, is highest (0.91) at −1.45 eV. It stays above half of that from −2.58 to −0.38 eV, which reaches beyond those 1.5 eV. Within 1.5 eV of the Fermi level it is lowest (0.20) at +1.20 eV."]}, "run_times": {"this_property": ["Our DFT code, r²SCAN single point with density of states (12 atoms, 7×7×7 k-mesh, 13×13×13 k-mesh for the density of states): 33 s on 16 vCPUs (AMD EPYC)."]}}